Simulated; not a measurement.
{"property": "binding of a point defect to a dislocation", "host": "SiC", "host_structure": "zinc-blende", "dislocation": "perfect screw dislocation", "burgers_vector": "1/2⟨110⟩, 3.08 Å long", "line": "⟨110⟩", "form": "glide set, reconstructed with a double period, which in r²SCAN lies 0.05 eV/Å above the lowest form found", "defect": "interstitial B", "series": ["Interstitials at the perfect screw dislocation (glide set) in 3C-SiC, by defect", "Interstitial B at the dislocations of 3C-SiC, by dislocation"], "definition": "The defect's energy in the perfect crystal less that at its best place found at the core, each over the same cell without it, so that a positive value means attraction. The defect is defined by the atoms added and removed, and may take any shape. The main value has the Fermi level at the middle of each method's own gap, and on each side the charge that HSE06 makes stable there, among those found. The cores' own bands keep their filling.", "cell": "A periodic cell of 576 atoms, 12.3 Å long along the line, has two straight dislocations of opposite sign. Each lies 15 Å from the nearest other, and the cell was strained to cancel its mean stress, except along the line. They were begun undissociated, and the cell is too small for widely split partials. One dislocation takes the defect.", "method": "Plane-wave PAW DFT in our DFT code, at 0 K, with no vibrations or spin–orbit coupling. Every run has a cutoff of 330 eV (the middle of its fade, and below the program's default for many elements) and Gaussian smearing of 0.01 eV. r²SCAN relaxed the structures, at its own lattice. The values in HSE06 and a dielectric-dependent r²SCAN hybrid (15.3% exact exchange, which is 1/ε∞ in r²SCAN) are single points on those. Each supercell's energy follows our DFT code's search for lower electronic states, magnetic ones included. The reference is a perfect supercell of 576 atoms with the same length along the line. Forces are under 0.02 eV/Å, at the k-point (¼, ¼, ¼). Charged cells have Kumagai and Oba's correction, with r²SCAN's static permittivity (a mean of 9.8), and the two cells are aligned by the potential at the atoms farthest from the cores. A charge counts only where our own test finds its carriers bound to the defect, and not spread through the cell or along a core. A carrier that only a hybrid's own relaxation would trap is missed.", "search": "At the core the learned potential PET-MAD made 96 relaxations, from unlike hollows and other places and from random leaps. At each charge of the main search another learned potential relaxed 76 starts. In 104 more in all, the interstitial had changed places with a near atom. DFT relaxed 14 structures: the lowest of those, and at other charges its own lowest and some with a bond opened. The perfect crystal was searched likewise, with 17 in DFT.", "known_errors": "This kind of calculation missed its small check against measurements. In Si, r²SCAN binds neutral O 44% and neutral B 90% more strongly than measured, and neutral Au 53% more weakly, though measurements average over sites. A weaker check of sites, mostly against images of nitride alloys, passed with 9 of 10: in eight cases in GaN, AlN and diamond (four from one experiment) r²SCAN puts the solute on the observed side of the core, as its size alone would, and in GaN it picks the dislocation that gathers more Al, but not the one that gathers more Mg. Binding energies in other hosts, and the charge levels, are unchecked. In 15 repeats, a cell with 1.8 times the atoms changed r²SCAN's binding by 0.025 eV (3%) on average, and by up to 0.08 eV (20%) for a charged dopant in GaAs. In 5, a longer line changed it by 0.016 eV (1%) on average. In 29 random cases, two searches from different seeds, one twice as wide and neither with exchanges of atoms, gave main values within 0.05 eV in 25. For a vacancy and an interstitial in SiC they differed by 0.6 and 0.7 eV (19 and 66%). In 6 cases the energy at some charge differed by over 0.1 eV, so the other charges and the levels are less sure. On 67 bindings in 14 semiconductors, r²SCAN in VASP differed by 0.024 eV (2%) on average, and at most by 0.18 eV (43%), for Cu in InP. That leaves out five in which VASP ended in another spin state, and those in which it gave no value. In 58 tests of r²SCAN, PBEsol and RPBE on small cells, these settings gave forces within 0.5% of those at 600 eV with the default cores.", "doubts": ["Some of these results are doubtful; see the notes after them."], "charge": {"at_the_core": 1, "in_the_perfect_crystal": 3}, "binding_energy_eV": {"r²SCAN": 4.99, "HSE06": 4.53, "dielectric-dependent r²SCAN hybrid": 4.97}, "agreement": "All find attraction. They span 0.46 eV, or 10% of their mean size.", "by_charge": {"+3": {"r²SCAN at the core": "2 C at 1.42–1.44 Å, 0.0 μB, and metastable, as freeing carriers to a band gains 0.49 eV", "r²SCAN in the perfect crystal": "4 C at 1.74–1.75 Å, 0.0 μB"}, "+2": {"r²SCAN at the core": "3 C at 1.48–1.77 Å, 1.0 μB, and metastable, as freeing carriers to a band gains 0.61 eV", "r²SCAN in the perfect crystal": "3 C + 3 Si at 1.65–2.05 Å, 1.0 μB"}, "+1": {"r²SCAN at the core": "2 C at 1.41 Å, 0.0 μB", "r²SCAN in the perfect crystal": "3 C + 3 Si at 1.69–1.98 Å, 0.0 μB", "binding_eV": {"r²SCAN": 5.36, "HSE06": 5.27}}, "0": {"r²SCAN at the core": "leaves electrons in a band", "r²SCAN in the perfect crystal": "1 C + 1 Si at 1.37–1.78 Å, 1.0 μB, and metastable, as freeing carriers to a band gains 0.29 eV"}, "−1": {"r²SCAN at the core": "leaves electrons in a band", "r²SCAN in the perfect crystal": "1 C + 1 Si at 1.38–1.78 Å, 0.0 μB, and metastable, as freeing carriers to a band gains 0.56 eV"}, "−3": {"r²SCAN at the core": "not calculated", "r²SCAN in the perfect crystal": "leaves electrons in a band"}}, "charge_levels": {"about": "Transitions between the charges that count, in eV above the perfect crystal's valence edge, so with no shallow, hydrogen-like ones. HSE06 has only the charges that r²SCAN makes stable, or nearly so, in or near its gap, at the core or in the crystal. The core's are given only within the window in which the clean core stays neutral, as judged by the clean array's bands and by opening a bond to trap two carriers.", "r²SCAN": {"crystal's_gap": 1.72, "in_the_perfect_crystal": {"+3/+2": 0.91, "+2/+1": 1.19}, "window": [0.28, 1.72], "at_the_core": "none found", "binding_eV_with_the_Fermi_level_at_the_window's_ends": [3.82, 5.36]}, "HSE06": {"crystal's_gap": 2.23, "in_the_perfect_crystal": {"+3/+2": 1.39, "+2/+1": 1.58}, "window": [0.49, 2.23], "at_the_core": "none found", "binding_eV_with_the_Fermi_level_at_the_window's_ends": [3.29, 5.27]}}, "by_place": {"about": "r²SCAN's binding at each unlike place that it relaxed, with the charge +1 there and in the perfect crystal.", "columns": ["x from the core's middle (Å)", "y", "the clean site's volume (% over the crystal's)", "nearest atoms", "binding (eV)"], "rows": [[0.4, -0.3, 4.3, "2 C at 1.41 Å", 5.36], [-0.7, -0.2, 5.7, "2 C at 1.40–1.42 Å", 4.53], [0.1, 0.4, 4.8, "3 C at 1.52–1.73 Å", 4.31], [0.2, -0.1, 4.3, "2 C at 1.51 Å", 3.95]]}, "structures_in_r²SCAN": {"about": "Of the main states. Atoms are given in Å from the guest, with z along the line, and at the core y normal to {111}. The crystal's nearest neighbours are 1.89 Å apart. An interstitial's clean site is the six nearest atoms of the clean cell. A Löwdin charge depends on its basis, and suits only a comparison of the two places.", "clean_core": {"period_ang": 6.16, "in_6.16_ang_of_line": {"rings_of_3_4_5_or_7_atoms": {"5": 4, "7": 8}, "atoms_without_their_four_usual_neighbours": {"C bonded to 1 C and 3 Si": 2, "Si bonded to 3 C and 1 Si": 2}}, "shortest_and_longest_bonds_ang": {"Si–C": [1.82, 2.04], "C–C": [1.68, 1.68], "Si–Si": [2.52, 2.52]}, "least_and_greatest_bond_angle_deg": [89, 128]}, "at_the_core": {"ang_from_the_core's_middle": 0.4, "clean_site's_Voronoi_volume_percent_over_the_crystal's": 4.3, "electron's_potential_energy_at_the_clean_site_over_the_far_atoms'_eV": -0.16, "nearest_atoms": "2 C at 1.41 Å", "host_atoms_that_moved_over_0.3_bonds": 2, "Lowdin_charge_e": 0.31, "moment_added_to_the_cell_muB": 0.0, "charge_correction_eV": 0.1, "atoms": ["B 0.00 0.00 0.00", "C 0.15 -0.09 1.40", "C 0.14 -0.11 -1.40", "Si 1.87 0.69 -1.26", "Si 0.02 -1.99 1.26", "Si -1.25 0.90 -2.05", "Si -1.27 0.87 2.05", "Si 1.82 0.67 1.85", "Si 0.02 -1.95 -1.85", "C 2.71 0.01 0.24", "C 0.94 -2.56 -0.25", "C -1.78 -2.42 0.82", "C 1.64 2.53 -0.80", "C -2.83 0.14 -1.32", "C -1.12 2.62 1.32", "Si 2.71 -1.89 -0.01", "Si -2.73 -1.74 -0.88", "Si 0.68 3.19 0.90"]}, "in_the_perfect_crystal": {"nearest_atoms": "4 C at 1.74–1.75 Å", "host_atoms_that_moved_over_0.3_bonds": 0, "Lowdin_charge_e": 0.2, "moment_added_to_the_cell_muB": 0.0, "charge_correction_eV": 0.86, "atoms": ["B 0.00 0.00 0.00", "C 1.64 0.58 0.00", "C 0.00 -1.74 0.00", "C -0.83 0.58 1.42", "C -0.83 0.58 -1.43", "Si 1.88 -1.33 0.00", "Si 0.94 1.33 1.63", "Si -0.95 -1.33 1.63", "Si 0.94 1.33 -1.63", "Si -0.95 -1.33 -1.63", "Si -1.89 1.33 0.00"]}}, "notes_on_the_results": {"doubts": ["With the guest taken out again, with or without one displaced atom put back on its site, the dislocation relaxed up to 0.46 eV below the clean cell in r²SCAN. In every method such a fall is taken off the binding of each state whose core has changed in that way, which the main one's hasn't. A state that is only about halfway there is unsure by the whole fall, and a level includes any difference between its two charges' falls."]}, "run_times": ["r²SCAN relaxation of the host alone in the dipole's cell, with a search for lower electronic states, in our DFT code (576 atoms): 334 s on 16 vCPUs (AMD EPYC).", "a search of a defect's sites and shapes, with the learned potential PET-MAD, 2 runs (576 atoms): 514 to 537 s each on 16 vCPUs (AMD EPYC, Intel Xeon).", "r²SCAN relaxation of the defect in the dipole's cell, with a search for lower electronic states, in our DFT code, 14 runs (577 atoms): 19 to 44 s each on one H100.", "relaxations with a learned potential, and not DFT, 17 runs (577 atoms): 9 to 30 s each on one shared H100.", "r²SCAN relaxation of the host after the guest has left, in the dipole's cell, with a search for lower electronic states, in our DFT code, 7 runs (576 atoms): 20 to 23 s each on one H100.", "HSE06 single point of the defect in the dipole's cell, with a search for lower electronic states, in our DFT code, 2 runs (577 atoms): 30 s each on one H100.", "HSE06 single point of the host alone in the dipole's cell, with a search for lower electronic states, in our DFT code (576 atoms): 31 s on one H100.", "r²SCAN relaxation of carriers that the clean core traps, in the dipole's cell, with a search for lower electronic states, in our DFT code, 4 runs (576 atoms): 308 to 1,838 s each on 16 vCPUs (AMD EPYC).", "HSE06 single point of carriers that the clean core traps, in the dipole's cell, with a search for lower electronic states, in our DFT code (576 atoms): 28 s on one H200.", "HSE06 single point of carriers that the clean core traps, in the dipole's cell, with a search for lower electronic states, in our DFT code (576 atoms): 31 s on one H100.", "dielectric-dependent r²SCAN hybrid single point of the defect in the dipole's cell, with a search for lower electronic states, in our DFT code (577 atoms): 40 s on one H100.", "dielectric-dependent r²SCAN hybrid single point of the host alone in the dipole's cell, with a search for lower electronic states, in our DFT code (576 atoms): 40 s on one H200.", "r²SCAN relaxation of the host alone in the perfect supercell, with a search for lower electronic states, in our DFT code (576 atoms): 245 s on 16 vCPUs (AMD EPYC).", "r²SCAN relaxation of the defect in the perfect supercell, with a search for lower electronic states, in our DFT code, 17 runs (577 atoms): 18 to 35 s each on one H100.", "HSE06 single point of the defect in the perfect supercell, with a search for lower electronic states, in our DFT code, 5 runs (577 atoms): 29 to 53 s each on one H100.", "HSE06 single point of the host alone in the perfect supercell, with a search for lower electronic states, in our DFT code (576 atoms): 29 s on one H200.", "dielectric-dependent r²SCAN hybrid single point of the defect in the perfect supercell, with a search for lower electronic states, in our DFT code (577 atoms): 39 s on one H100.", "dielectric-dependent r²SCAN hybrid single point of the host alone in the perfect supercell, with a search for lower electronic states, in our DFT code (576 atoms): 36 s on one H200."]}